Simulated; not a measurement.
{"material": "amorphous SiO₂/largely crystalline HfO₂ with an oxide layer of 50% Ga and 50% Sn", "family": "dipole layers between amorphous silica and largely crystalline hafnia", "design": {"dopant": "Sn", "codopant": "Ga", "share": 50}, "added_cations_1e14_per_cm2": {"Ga": 3.63, "Sn": 3.63}, "method": "Learned potentials made this structure. NEP89 quenched the two films, and PET-MAD relaxed them, and then, with every mass set to 25 u, melted the middle of the stack at 5000 K, held it at 3200 K for 4.5 ps, cooled it to 1400 K in 9 ps and then to 100 K, and relaxed it. r²SCAN at 500 eV (PAW, Γ point, dipole correction) then relaxed it for up to 12 steps, towards 0.12 eV/Å. Atoms tagged 0 stayed where the potentials put them, and those tagged 2 moved as one body. The undoped stacks' and crystalline oxides' values were calculated beforehand in the DFT code, with the same PAW files. A threshold shift is the vacuum step of a blank, which is the same stack with a layer of HfO₂, less this stack's.", "check_against_measurements": "This method missed its check: for six elements, differences between mean shifts were 0.32 V off, where 0.25 was allowed and predicting no change gives 0.44. That supports a large change's direction, and not its size. The other quantities are unchecked. No measured shift was compared for Ga. No measured shift was compared for Sn.", "limits": "There is no silicon channel, gate metal or fixed charge, and the layer was put at the interface by hand. The potentials have no explicit long-range electrostatics. PET-MAD's energies favour large dipoles more than r²SCAN's do, so it probably exaggerates differences between layers. The slab's free faces can set its gap. The melt's height is fixed by an assumed volume for each oxide, which the added thickness mostly repeats.", "note": "This is one small glass. Its step scatters from glass to glass by 0.6 to 1.2 V, depending on the layer, so only the mean of many is a prediction. A state's shares are as the DFT code divides it among the atoms, and another division would give other shares.", "zero_of_the_shifts": "The blank only adds HfO₂ to HfO₂, which should shift nothing, yet its vacuum step lies 0.26 ± 0.05 V from that of the stack with no layer, for an unknown cause. So the zero of these shifts is unsure by about that much, and those from the blank were mostly more negative than the measured ones.", "threshold_shift_of_all_cells_V": {"mean": 0.035, "standard_error": 0.071, "cells": 122, "mean_from_the_stack_with_no_layer": 0.296}, "r2SCAN": {"vacuum_step_hafnia_less_silica_eV": -1.737, "slab_gap_eV": 3.268, "highest_filled_state_shares": {"O": 0.94, "Si": 0.0, "Hf": 0.05, "Sn": 0.0, "Ga": 0.01}, "lowest_empty_state_shares": {"O": 0.59, "Si": 0.0, "Hf": 0.09, "Sn": 0.3, "Ga": 0.03}, "threshold_shift_V": 0.166, "largest_force_left_eV_per_angstrom": 0.057, "dopants": {"Ga": {"effective_coordination_number": 4.15, "oxygen_bond_angstrom": 1.87, "share_of_its_oxygens_on_Si": 0.29, "share_of_its_oxygens_on_Hf": 0.76}, "Sn": {"effective_coordination_number": 5.04, "oxygen_bond_angstrom": 2.028, "share_of_its_oxygens_on_Si": 0.42, "share_of_its_oxygens_on_Hf": 0.58}}, "Si_O_Si_bridges": 42, "oxygens_on_one_Si": 13, "O_O_bonds": 0}, "structure_from_the_learned_potentials": {"cell_angstrom": [10.5, 10.5, 29.0], "elements": "O Si Si O O Si Si O O Si O O O O O O Si Si O O O O O Si O O O O O Si O O Si Si Si O O O O O Si O Si O O Si O Si O O O O O O Si Si Si O Si O Si O O O O O Si Si Si O O O O O O O Hf O O Hf Hf O Hf O Hf O O Hf O O O Hf O O Hf O Hf O O Hf O O O O Hf O O O Hf Hf O O O Hf O Hf O Hf O O O Hf O Hf O Hf O O O Hf O O Hf O O Hf O Hf O O O Hf O O O O O Sn Ga Sn Ga O Sn Ga O O Ga O O O O O O O O Sn", "tags": "0111011010010010000011001111000001011000110100110100011000110100110110001221211212112121121222211112112222122112222121112112211212111221221121221111111111111111111111", "positions_angstrom": [[3.617, 1.126, 7.42], [1.523, 1.205, 10.806], [7.596, 0.61, 11.68], [8.105, 1.028, 10.225], [2.63, 7.328, 5.593], [7.01, 5.633, 11.689], [2.685, 3.235, 12.719], [6.095, 4.151, 5.83], [6.434, 6.596, 16.054], [1.507, 3.139, 6.216], [9.418, 0.23, 6.047], [2.066, 8.18, 10.117], [2.141, 4.634, 5.977], [0.182, 6.115, 6.039], [5.977, 2.927, 10.21], [10.441, 2.784, 5.884], [6.279, 2.517, 6.021], [1.749, 6.162, 6.369], [7.219, 9.412, 6.899], [8.988, 1.961, 7.97], [1.644, 10.208, 11.365], [6.494, 1.644, 12.294], [2.459, 2.173, 5.319], [8.832, 9.543, 7.0], [9.014, 6.878, 16.293], [4.354, 8.574, 10.964], [7.614, 6.506, 12.927], [2.381, 7.815, 12.692], [9.32, 8.074, 6.604], [2.61, 7.685, 8.689], [4.846, 8.746, 6.36], [6.202, 2.205, 7.62], [6.778, 5.261, 6.821], [4.836, 6.543, 16.474], [9.443, 6.507, 6.975], [0.177, 1.301, 9.925], [6.844, 9.678, 11.612], [1.699, 2.822, 7.811], [9.465, 6.393, 8.607], [7.808, 2.2, 5.569], [8.813, 7.62, 12.79], [5.881, 6.496, 10.895], [3.26, 8.761, 6.137], [0.328, 5.827, 10.9], [5.09, 1.649, 5.304], [9.194, 1.832, 6.345], [2.803, 1.539, 9.851], [2.692, 8.958, 11.486], [9.324, 9.931, 8.498], [8.226, 5.334, 10.662], [3.969, 6.852, 9.003], [2.619, 8.9, 7.614], [6.53, 4.688, 8.321], [10.185, 7.148, 13.54], [5.693, 2.94, 11.793], [3.077, 2.262, 8.447], [6.088, 8.315, 7.266], [6.265, 6.781, 6.776], [9.449, 6.353, 10.257], [2.574, 4.773, 12.251], [3.602, 1.123, 5.789], [4.179, 2.761, 12.269], [8.343, 5.433, 6.476], [1.749, 6.509, 7.977], [8.246, 8.726, 13.904], [3.934, 2.926, 16.656], [5.746, 3.326, 8.698], [9.312, 0.921, 9.173], [5.1, 7.504, 9.94], [5.972, 8.356, 8.899], [3.092, 10.142, 5.286], [4.138, 3.494, 8.547], [9.291, 4.209, 18.465], [0.273, 7.824, 21.69], [0.322, 9.575, 23.645], [9.297, 6.713, 19.008], [1.688, 9.574, 22.17], [6.59, 4.173, 17.997], [2.905, 4.375, 18.69], [6.937, 2.567, 22.188], [0.254, 7.824, 19.579], [5.525, 0.822, 21.7], [8.166, 0.36, 14.677], [6.844, 2.222, 20.091], [9.528, 4.318, 23.28], [3.622, 10.384, 15.787], [8.38, 9.571, 23.71], [0.851, 4.552, 18.912], [9.411, 9.526, 19.429], [8.048, 4.317, 21.902], [1.26, 2.465, 19.735], [6.936, 6.068, 22.188], [3.123, 9.572, 23.704], [8.382, 6.071, 23.71], [1.687, 2.573, 22.167], [6.54, 9.697, 20.036], [5.299, 7.659, 19.637], [1.058, 0.281, 17.683], [4.04, 5.469, 15.612], [6.94, 9.569, 22.184], [1.486, 9.599, 20.034], [6.311, 0.867, 17.9], [5.566, 2.567, 23.661], [5.521, 4.316, 21.702], [1.686, 6.074, 22.17], [2.803, 7.824, 21.886], [4.089, 6.231, 20.345], [8.051, 7.819, 21.897], [9.527, 7.82, 23.28], [4.844, 4.638, 19.577], [6.73, 5.973, 19.977], [5.522, 7.813, 21.701], [8.381, 2.567, 23.714], [9.529, 0.82, 23.279], [5.567, 6.065, 23.661], [4.922, 1.276, 16.328], [0.271, 4.322, 21.689], [5.144, 0.782, 19.634], [3.609, 9.922, 12.762], [9.176, 1.317, 18.24], [0.324, 2.573, 23.646], [7.697, 6.043, 18.088], [6.961, 7.966, 18.254], [4.27, 4.321, 23.282], [5.566, 9.569, 23.651], [2.701, 9.418, 17.489], [1.284, 6.124, 20.032], [2.805, 0.821, 21.884], [7.914, 9.532, 16.304], [4.27, 7.82, 23.282], [4.098, 9.112, 18.993], [5.015, 6.194, 18.058], [0.275, 0.608, 19.58], [2.801, 4.326, 21.886], [0.323, 6.071, 23.647], [7.749, 9.777, 18.338], [0.276, 0.827, 21.688], [4.271, 0.82, 23.281], [3.615, 0.807, 18.156], [1.656, 8.655, 15.428], [8.054, 0.82, 21.894], [0.512, 7.029, 15.966], [3.124, 2.572, 23.697], [3.124, 6.074, 23.702], [1.323, 2.952, 17.105], [1.395, 5.695, 14.658], [9.092, 7.739, 11.171], [2.471, 4.277, 15.843], [5.357, 9.277, 12.47], [7.891, 2.827, 18.573], [2.898, 2.531, 18.391], [9.568, 1.458, 15.409], [3.403, 8.767, 14.481], [0.166, 1.587, 16.751], [4.294, 2.6, 19.784], [2.474, 3.03, 14.307], [7.626, 7.842, 15.459], [5.334, 8.378, 14.05], [8.746, 0.594, 12.8], [1.565, 2.304, 11.984], [1.126, 5.465, 17.1], [1.171, 8.029, 17.791], [6.336, 4.326, 12.335], [3.986, 7.947, 16.429], [6.435, 1.217, 15.068], [1.236, 6.136, 12.646]]}, "structure_after_r2SCAN": {"cell_angstrom": [10.5, 10.5, 29.0], "elements": "O Si Si O O Si Si O O Si O O O O O O Si Si O O O O O Si O O O O O Si O O Si Si Si O O O O O Si O Si O O Si O Si O O O O O O Si Si Si O Si O Si O O O O O Si Si Si O O O O O O O Hf O O Hf Hf O Hf O Hf O O Hf O O O Hf O O Hf O Hf O O Hf O O O O Hf O O O Hf Hf O O O Hf O Hf O Hf O O O Hf O Hf O Hf O O O Hf O O Hf O O Hf O Hf O O O Hf O O O O O Sn Ga Sn Ga O Sn Ga O O Ga O O O O O O O O Sn", "tags": "0111011010010010000011001111000001011000110100110100011000110100110110001221211212112121121222211112112222122112222121112112211212111221221121221111111111111111111111", "positions_angstrom": [[3.617, 1.126, 7.42], [1.529, 1.179, 10.787], [7.613, 0.589, 11.651], [8.096, 1.041, 10.202], [2.63, 7.328, 5.593], [7.015, 5.601, 11.671], [2.702, 3.182, 12.682], [6.095, 4.151, 5.83], [6.494, 6.476, 15.955], [1.507, 3.139, 6.216], [9.418, 0.23, 6.047], [2.059, 8.158, 10.119], [2.141, 4.634, 5.977], [0.182, 6.115, 6.039], [5.981, 2.912, 10.203], [10.441, 2.784, 5.884], [6.279, 2.517, 6.021], [1.749, 6.162, 6.369], [7.219, 9.412, 6.899], [8.988, 1.961, 7.97], [1.673, 10.192, 11.363], [6.53, 1.629, 12.284], [2.459, 2.173, 5.319], [8.832, 9.543, 7.0], [9.065, 6.764, 16.208], [4.359, 8.58, 10.934], [7.666, 6.435, 12.912], [2.42, 7.755, 12.652], [9.32, 8.074, 6.604], [2.61, 7.685, 8.689], [4.846, 8.746, 6.36], [6.202, 2.205, 7.62], [6.778, 5.261, 6.821], [4.904, 6.419, 16.383], [9.443, 6.507, 6.975], [0.178, 1.268, 9.922], [6.859, 9.66, 11.574], [1.699, 2.822, 7.811], [9.465, 6.393, 8.607], [7.808, 2.2, 5.569], [8.863, 7.545, 12.76], [5.898, 6.501, 10.897], [3.26, 8.761, 6.137], [0.338, 5.749, 10.877], [5.09, 1.649, 5.304], [9.194, 1.832, 6.345], [2.809, 1.519, 9.839], [2.71, 8.934, 11.474], [9.324, 9.931, 8.498], [8.223, 5.293, 10.637], [3.969, 6.852, 9.003], [2.619, 8.9, 7.614], [6.53, 4.688, 8.321], [10.235, 7.07, 13.503], [5.705, 2.908, 11.783], [3.077, 2.262, 8.447], [6.088, 8.315, 7.266], [6.265, 6.781, 6.776], [9.463, 6.297, 10.24], [2.625, 4.72, 12.204], [3.602, 1.123, 5.789], [4.194, 2.69, 12.252], [8.343, 5.433, 6.476], [1.749, 6.509, 7.977], [8.299, 8.659, 13.848], [3.989, 2.824, 16.588], [5.746, 3.326, 8.698], [9.311, 0.918, 9.165], [5.107, 7.497, 9.932], [5.972, 8.356, 8.899], [3.092, 10.142, 5.286], [4.138, 3.494, 8.547], [9.34, 4.056, 18.376], [0.344, 7.661, 21.585], [0.392, 9.412, 23.54], [9.376, 6.553, 18.892], [1.758, 9.41, 22.065], [6.651, 4.028, 17.897], [2.959, 4.239, 18.625], [7.007, 2.404, 22.083], [0.315, 7.666, 19.485], [5.596, 0.659, 21.595], [8.212, 0.252, 14.607], [6.928, 2.066, 20.0], [9.599, 4.155, 23.175], [3.676, 10.266, 15.734], [8.451, 9.408, 23.605], [0.903, 4.396, 18.836], [9.479, 9.367, 19.34], [8.118, 4.154, 21.796], [1.328, 2.309, 19.661], [7.007, 5.905, 22.083], [3.194, 9.409, 23.599], [8.453, 5.908, 23.605], [1.758, 2.41, 22.062], [6.612, 9.537, 19.949], [5.379, 7.507, 19.537], [1.095, 0.124, 17.575], [4.094, 5.358, 15.517], [7.01, 9.406, 22.079], [1.557, 9.451, 19.92], [6.343, 0.713, 17.823], [5.637, 2.404, 23.556], [5.592, 4.153, 21.597], [1.757, 5.911, 22.065], [2.873, 7.661, 21.781], [4.166, 6.076, 20.246], [8.122, 7.656, 21.792], [9.597, 7.657, 23.175], [4.911, 4.482, 19.478], [6.805, 5.825, 19.876], [5.593, 7.65, 21.596], [8.452, 2.404, 23.608], [9.599, 0.657, 23.174], [5.638, 5.902, 23.556], [4.962, 1.166, 16.265], [0.342, 4.159, 21.583], [5.173, 0.596, 19.545], [3.623, 9.876, 12.767], [9.222, 1.166, 18.158], [0.394, 2.41, 23.54], [7.769, 5.896, 17.978], [7.043, 7.823, 18.161], [4.34, 4.158, 23.177], [5.636, 9.406, 23.546], [2.754, 9.286, 17.431], [1.342, 5.969, 19.938], [2.876, 0.658, 21.779], [7.985, 9.418, 16.241], [4.34, 7.657, 23.177], [4.195, 9.004, 18.93], [5.086, 6.056, 17.961], [0.33, 0.447, 19.478], [2.871, 4.162, 21.781], [0.393, 5.908, 23.541], [7.811, 9.645, 18.264], [0.346, 0.664, 21.583], [4.342, 0.657, 23.176], [3.628, 0.67, 18.082], [1.717, 8.539, 15.377], [8.124, 0.656, 21.788], [0.567, 6.913, 15.901], [3.195, 2.409, 23.592], [3.195, 5.911, 23.596], [1.376, 2.818, 17.047], [1.461, 5.612, 14.592], [9.123, 7.684, 11.147], [2.525, 4.182, 15.794], [5.379, 9.268, 12.439], [7.941, 2.675, 18.47], [2.945, 2.396, 18.318], [9.586, 1.362, 15.359], [3.458, 8.668, 14.438], [0.23, 1.457, 16.664], [4.375, 2.439, 19.679], [2.47, 2.954, 14.264], [7.678, 7.74, 15.396], [5.374, 8.298, 13.978], [8.788, 0.534, 12.74], [1.557, 2.286, 11.955], [1.179, 5.326, 17.018], [1.248, 7.871, 17.718], [6.32, 4.308, 12.323], [4.057, 7.826, 16.362], [6.465, 1.064, 15.015], [1.286, 6.076, 12.591]]}, "run_times": ["melt and quench of 2 cells with the learned potential PET-MAD, 64 runs (166 atoms): 2,485 to 5,979 s each on 4 vCPUs (AMD EPYC, Intel Xeon).", "r²SCAN relaxation, 128 runs (166 atoms): 150 to 1,558 s each on 16 vCPUs (AMD EPYC, Intel Xeon).", "HSE06 single point, 4 runs (166 atoms): 434 to 637 s each on 16 vCPUs (AMD EPYC)."]}